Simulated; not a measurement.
{"formula": "Zr6Ru7Al16", "space_group": "Fm-3m", "property": "surface energy and work function", "of": {"face": "(1 1 0)", "terminations": ["half a plane of Al, with 2 Zr at 0.32 Å beneath it as cut", "half a plane of Al, with Zr2Ru3Al8 at 1.48 Å beneath it as cut"]}, "method": {"name": "r²SCAN on a slab", "program": "dft", "known_error": "In our r²SCAN tests on four faces of Fe and Ni, work functions were 0.25 to 1.0 eV too low, and Fe's mean surface energy matched measurement; other magnets' are untested."}, "notes": ["The slab was started in the crystal's magnetic order, and no other was tried at the face.", "The surface stress is rough: in our test on one face of a metal, it went from 0.8 to 1.9 N/m with the mesh and the thickness.", "The cut leaves half of one plane on each side, and a face that ends in a whole plane can have very different values.", "The cut breaks 14.1 Ru–Al (2.50 to 2.71 Å), 14.1 Zr–Al (2.91 to 3.00 Å), 13.1 Al–Al (2.76 to 2.97 Å), 7.5 Zr–Ru (3.12 to 3.13 Å) and 5.6 Zr–Zr (3.56 to 3.61 Å) bonds per nm², for the two new faces together.", "The slab's two sides differ, so its energy and stress are their means, and any pair of numbers is in the order of the terminations.", "The slab is bare and stoichiometric. A learned potential (PET-OMat) chose its cut and starting positions, from which r²SCAN relaxed it, with its middle held. A reconstruction may have been missed, and no other thickness was tried."], "caution": "The crystal's structure or ground state is in some doubt; see the notes after the results.", "values": {"mean_surface_energy_J_per_m2": 2.04, "work_function_eV": [4.26, 4.32], "mean_tensile_surface_stress_averaged_over_directions_N_per_m": 2.1, "outer_atoms_move_out_from_slab_middle_A": [{"Al": 0.03}, {"Al": -0.19}]}, "structure": {"cell": {"a": 12.293}, "sites": [["Zr", "24e", 0.2943, 0, 0], ["Ru", "4a", 0, 0, 0], ["Ru", "24d", 0, 0.25, 0.25], ["Al", "32f", 0.1194, 0.1194, 0.1194], ["Al", "32f", 0.3353, 0.3353, 0.3353]], "relaxed_in": "r²SCAN", "starting_structure": "a calculated one from the Materials Project", "slab": {"atoms": 116, "thickness_A": 17.4, "surface_cell": {"a": 8.71, "b": 12.25, "gamma": 90.0}}}, "ground_state": {"method": "r²SCAN", "program": "dft", "energy_above_hull_meV_per_atom": 23, "magnetic_order": "antiferromagnetic"}, "notes_on_the_results": {"notes": ["Another cut of this face gives 1.95 J/m², as the mean of its two sides.", "The remaining notes are on the crystal's structure and ground state.", "Only some starts reach its moments, and DFT often gives such a metal moments that the real one lacks, so this one's may not be real.", "In its magnetic order, a distortion strains the crystal by up to 0.4% and shifts atoms by up to 0.03 Å, which is averaged out in the structure that is given."]}, "run_times": {"this_property": ["The learned potential PET-OMat, first guess at the structure, which DFT may not use (58 atoms): 10 s on 4 vCPUs (Intel Xeon).", "The learned potential PET-OMat, screening and relaxations of candidate slabs, 5 runs: from 10 s (at most 96 atoms) to 3.4 min (at most 175 atoms, 5 faces) on 16 vCPUs, summing to 7.7 min.", "r²SCAN relaxation in a fixed cell, 6 runs (spin-polarised, cell with vacuum): from 2.2 min (58 atoms, 25 k-points, 7 steps) to 20 min (116 atoms, 15 k-points, 11 steps) on 16 vCPUs, summing to 53 min.", "r²SCAN relaxation in a fixed cell (116 atoms, 15 k-points, spin-polarised, cell with vacuum, 12 steps): 46 s on one H100 GPU.", "r²SCAN single point, 4 runs (spin-polarised): from 7 s (58 atoms, 294 k-points) to 24 s (116 atoms, 28 k-points, cell with vacuum) on one H100 GPU, summing to 61 s.", "r²SCAN single point, 5 runs (spin-polarised): from 3.1 min (58 atoms, 49 k-points, cell with vacuum) to 15 min (116 atoms, 35 k-points, cell with vacuum) on 16 vCPUs, summing to 38 min.", "Together these used 26 vCPU-hours and 1.8 min of an H100.", "These runs were for 6 cuts of its faces together."]}}